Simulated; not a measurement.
{"material": "Fm-3m NbN(100) on R-3m PtCoO₂(11-20)", "family": "joints between two conductors", "design": {"substrate": "PtCoO2", "film": "NbN", "fit": 1}, "method": "One abrupt interface between two stoichiometric slabs in vacuum, at 0 K, with the film strained to the substrate. Indices are on the axes of each space group's standard setting. Each crystal was relaxed beforehand in r²SCAN+rVV10 in VASP. The learned potential PET-MAD ranked its faces and endings, and with D3 chose the arrangement, and but for magnetic metals and some other magnets set the film's thinning and inner displacements and each slab's far face, which DFT holds as they are. r²SCAN+rVV10 in our DFT code (PAW, 480 eV, dipole correction) relaxed up to 6 Å on each side of the interface, and the same atoms of each slab alone, for up to three pairs of endings. The values are those of the pair with the highest work of separation less the cost of its two cuts, which is the potential's less what the bare slabs gain in DFT.", "check_against_measurements": {"summary": "The works were compared with published values for 30 pairs. The 6 pairs of solid elements, whose values rest on estimated surface energies, were 0.27 J/m² off (root mean square), but the 24 of a metal on a carbide, nitride or boride, mostly measured as liquid drops and then raised by 28% (the median by which the solid metals' calculated surface energies exceed their liquids' measured surface tensions), were 1.3 J/m² too high on average, and their differences hardly beat predicting none (1.15 against 1.26 J/m²). The work functions of 41 faces, nearly all of elements, were 0.31 eV off, and 0.11 eV too low on average. Works between other compounds, and the distance, are unchecked. About a fifth of the library was added after this comparison: most of its magnets, ordered alloys and semimetals, every crystal of over 24 atoms, and those with Pr, Nd or a noble gas.", "properties": {"work of separation": {"bar": "missed, with an error in a change of 1.18 J/m², against a bar of 0.45 and 1.44 for predicting no change", "least_change_taken_as_resolved": "1.45 J/m²"}, "contact potential": {"bar": "missed, with an error in a change of 0.41 eV, against a bar of 0.30 and 0.82 for predicting no change", "least_change_taken_as_resolved": "0.45 eV"}}}, "warnings": ["Nothing tests how far the two crystals would react in time, or whether this interface could be grown. Other faces, endings or oxygen contents can give very different values."], "substrate": {"formula": "PtCoO2", "space_group": "R-3m", "lattice_lengths_A": [2.815, 2.815, 17.819], "face": "(11-20)", "cells_in_the_ending": 1, "outer_planes_before_relaxing": "PtCoO₂, PtCoO₂ at 1.4 Å, PtCoO₂ at 2.8 Å", "on_the_relaxed_bare_face": "each element's outermost atom lies at a depth of 0.0 Å for O, 0.1 Å for Co and 0.2 Å for Pt", "bare_work_function_eV": 4.86}, "film": {"formula": "NbN", "space_group": "Fm-3m", "lattice_lengths_A": [4.404, 4.404, 4.404], "face": "(100)", "cells_in_the_ending": 1, "outer_planes_before_relaxing": "NbN, NbN at 2.2 Å", "on_the_relaxed_bare_face": "each element's outermost atom lies at a depth of 0.0 Å for N and 0.3 Å for Nb", "note": "The lattice lengths are the unstrained crystal's, and the bare levels the strained film's.", "bare_work_function_eV": 3.04}, "fit": "6 cells of NbN(100) on 2 of PtCoO₂(11-20), with [01-1] along [1-10-1], in 57.9 Å² and 144 atoms; the film is strained by +2.7% and −3.0% in the plane and +0.4% along its normal", "values": {"work_of_separation_J_per_m2": 2.64, "shortest_distance_across_A": 1.98, "contact_potential_eV": -1.82}, "standard_errors": {}, "definitions": {"work_of_separation_J_per_m2": "The energy to part the interface into two relaxed slabs, with the film still strained.", "shortest_distance_across_A": "The shortest distance between an atom of the substrate and one of the film.", "contact_potential_eV": "The film's work function less the substrate's, on the bare faces that join."}, "search": ["the learned potential PET-MAD, with D3's dispersion, relaxed 32 placings, and has a work of separation of 2.54 J/m² for this one", "PtCoO₂ ends, before relaxing and in one cell of its face, in PtCoO₂, PtCoO₂ at 1.4 Å, PtCoO₂ at 2.8 Å", "NbN ends, before relaxing and in one cell of its face, in NbN, NbN at 2.2 Å"], "other_endings": [], "bonding": "shortest distance across 1.98 Å (N–Co, the film's atom first); contacts within 1.17 times their covalent radii and 0.7 Å of both atoms' shortest: N–Co 1.7 per nm² at 1.98 Å, Nb–O 6.9 per nm² at 2.10–2.21 Å, Nb–Co 5.2 per nm² at 2.22–2.78 Å, Nb–Pt 8.6 per nm² at 2.64–3.10 Å", "structure": {"cell_A": [[1.625, 5.94, 0.0], [-9.753, 0.0, 0.0], [0.0, 0.0, 38.4]], "symbols": "Co Pt O O Co Pt O O Co Pt O O Co Pt O O Co Pt O O Co Pt O O Co Pt O O Co Pt O O Co Pt O O Co Pt O O Co Pt O O Co Pt O O Co Pt O O Co Pt O O Co Pt O O Co Pt O O Co Pt O O Co Pt O O Nb N Nb N Nb N Nb N Nb N Nb N Nb N Nb N Nb N Nb N Nb N Nb N Nb N Nb N Nb N Nb N Nb N Nb N Nb N Nb N Nb N Nb N Nb N Nb N Nb N Nb N Nb N Nb N Nb N Nb N Nb N Nb N Nb N Nb N Nb N Nb N", "substrate_atoms": 72, "positions_from_the_learned_potential_A": [[-4.88, 0.0, 6.98], [-1.62, 2.97, 7.11], [-1.7, 4.93, 6.94], [-1.55, 1.01, 6.94], [-0.81, 5.94, 8.24], [-4.06, 2.97, 8.28], [0.78, 4.96, 8.3], [-4.03, 0.98, 8.3], [-4.88, 0.0, 9.71], [-1.62, 2.97, 9.77], [-1.63, 4.98, 9.71], [-1.62, 0.96, 9.71], [-2.44, 0.0, 11.1], [-4.06, 2.97, 11.13], [0.81, 4.98, 11.11], [-4.06, 0.96, 11.11], [-4.88, 0.0, 12.51], [-1.63, 2.97, 12.51], [-1.63, 4.97, 12.51], [-1.63, 0.97, 12.51], [-2.44, 0.0, 13.91], [-4.07, 2.97, 13.89], [0.82, 4.98, 13.93], [-4.07, 0.96, 13.91], [-3.26, 5.94, 15.33], [-1.62, 2.97, 15.27], [-1.62, 4.97, 15.31], [-1.62, 0.96, 15.31], [-2.45, 0.0, 16.71], [-4.04, 2.98, 16.67], [0.8, 4.98, 16.76], [-4.07, 0.97, 16.73], [-4.8, 0.04, 18.26], [-1.62, 2.99, 18.01], [-1.58, 5.01, 18.16], [-1.75, 1.0, 18.12], [-0.0, 0.0, 6.98], [-6.5, 2.97, 7.11], [-6.58, 4.93, 6.94], [-6.43, 1.01, 6.94], [-5.69, 5.94, 8.24], [-8.94, 2.97, 8.28], [-4.09, 4.96, 8.3], [-8.91, 0.98, 8.3], [-9.75, 0.0, 9.71], [-6.5, 2.97, 9.77], [-6.5, 4.98, 9.71], [-6.5, 0.96, 9.71], [-7.31, 0.0, 11.1], [-8.94, 2.97, 11.13], [-4.06, 4.98, 11.11], [-8.94, 0.96, 11.11], [-9.75, 0.0, 12.51], [-6.5, 2.97, 12.51], [-6.5, 4.97, 12.51], [-6.5, 0.97, 12.51], [-7.32, 0.0, 13.92], [0.8, 2.97, 13.92], [-4.07, 4.98, 13.91], [-8.94, 0.97, 13.92], [-9.74, 0.01, 15.34], [-6.52, 2.97, 15.27], [-6.49, 4.99, 15.35], [-6.51, 0.96, 15.33], [-7.29, 0.01, 16.78], [-8.91, 2.98, 16.78], [-4.06, 4.95, 16.73], [-8.89, 1.0, 16.72], [-0.09, 0.11, 18.2], [-6.43, 3.0, 17.96], [-6.47, 4.98, 18.24], [-6.4, 1.02, 18.15], [-3.39, 5.38, 31.18], [-2.31, 3.4, 31.46], [-2.31, 3.4, 29.26], [-3.4, 5.38, 29.07], [-3.39, 5.38, 26.9], [-2.31, 3.4, 26.9], [-2.4, 3.59, 24.7], [-3.5, 5.57, 24.69], [-3.33, 5.29, 22.48], [-2.23, 3.29, 22.55], [-2.41, 3.45, 20.44], [-3.39, 5.37, 20.16], [-4.2, 2.41, 31.18], [-3.12, 0.43, 31.46], [-3.12, 0.43, 29.26], [-4.21, 2.41, 29.07], [-4.2, 2.41, 26.9], [-3.12, 0.43, 26.9], [-3.06, 0.31, 24.65], [-4.12, 2.28, 24.74], [-4.26, 2.55, 22.52], [-3.18, 0.51, 22.39], [-2.87, 0.29, 19.87], [-4.21, 2.47, 20.34], [-8.0, 0.43, 31.18], [-5.29, 4.39, 31.46], [-5.29, 4.39, 29.26], [-8.0, 0.43, 29.07], [-8.0, 0.43, 26.9], [-5.29, 4.39, 26.9], [-5.22, 4.27, 24.6], [-7.9, 0.28, 24.77], [-8.03, 0.58, 22.6], [-5.35, 4.49, 22.29], [-5.41, 4.41, 20.03], [-8.02, 0.54, 20.47], [-7.18, 3.4, 31.18], [-6.1, 1.42, 31.46], [-6.1, 1.42, 29.26], [-7.19, 3.4, 29.07], [-7.18, 3.4, 26.9], [-6.1, 1.42, 26.9], [-6.18, 1.59, 24.68], [-7.28, 3.59, 24.79], [-7.16, 3.3, 22.61], [-6.03, 1.35, 22.4], [-6.14, 1.56, 20.17], [-7.36, 3.39, 20.48], [-1.22, 1.42, 31.18], [-8.27, 5.38, 31.46], [-8.27, 5.38, 29.26], [-1.23, 1.42, 29.07], [-1.22, 1.42, 26.9], [-8.27, 5.38, 26.9], [1.4, 5.57, 24.74], [-1.33, 1.61, 24.81], [-1.18, 1.31, 22.64], [-8.2, 5.31, 22.57], [-8.22, 5.36, 20.38], [-1.19, 1.42, 20.57], [-0.41, 4.39, 31.18], [-9.08, 2.41, 31.46], [-9.08, 2.41, 29.26], [-0.42, 4.39, 29.07], [-0.41, 4.39, 26.9], [-9.08, 2.41, 26.9], [-9.0, 2.26, 24.72], [-0.32, 4.25, 24.78], [-0.46, 4.5, 22.61], [0.61, 2.49, 22.55], [0.54, 2.35, 19.79], [-0.38, 4.36, 20.48]], "relaxed_positions_A": [[-4.88, 0.0, 6.98], [-1.62, 2.97, 7.11], [-1.7, 4.93, 6.94], [-1.55, 1.01, 6.94], [-0.81, 5.94, 8.24], [-4.06, 2.97, 8.28], [0.78, 4.96, 8.3], [-4.03, 0.98, 8.3], [-4.88, 0.0, 9.71], [-1.62, 2.97, 9.77], [-1.63, 4.98, 9.71], [-1.62, 0.96, 9.71], [-2.44, 0.0, 11.1], [-4.06, 2.97, 11.13], [0.81, 4.98, 11.11], [-4.06, 0.96, 11.11], [-4.88, 0.0, 12.51], [-1.63, 2.97, 12.51], [-1.63, 4.97, 12.51], [-1.63, 0.97, 12.51], [-2.43, 0.0, 13.91], [-4.07, 2.97, 13.91], [0.82, 4.97, 13.93], [-4.07, 0.97, 13.91], [-3.26, 5.94, 15.33], [-1.62, 2.98, 15.27], [-1.62, 4.97, 15.3], [-1.62, 0.98, 15.31], [-2.44, 0.01, 16.71], [-4.04, 2.98, 16.67], [0.81, 4.98, 16.76], [-4.07, 0.97, 16.71], [-4.77, 0.06, 18.23], [-1.65, 3.0, 18.01], [-1.58, 5.01, 18.14], [-1.77, 1.02, 18.13], [-0.0, 0.0, 6.98], [-6.5, 2.97, 7.11], [-6.58, 4.93, 6.94], [-6.43, 1.01, 6.94], [-5.69, 5.94, 8.24], [-8.94, 2.97, 8.28], [-4.09, 4.96, 8.3], [-8.91, 0.98, 8.3], [-9.75, 0.0, 9.71], [-6.5, 2.97, 9.77], [-6.5, 4.98, 9.71], [-6.5, 0.96, 9.71], [-7.31, 0.0, 11.1], [-8.94, 2.97, 11.13], [-4.06, 4.98, 11.11], [-8.94, 0.96, 11.11], [-9.75, 0.0, 12.51], [-6.5, 2.97, 12.51], [-6.5, 4.97, 12.51], [-6.5, 0.97, 12.51], [-7.32, -0.0, 13.93], [0.81, 2.97, 13.94], [-4.07, 4.97, 13.91], [-8.94, 0.97, 13.93], [-9.74, 0.01, 15.35], [-6.52, 2.97, 15.29], [-6.49, 4.98, 15.36], [-6.51, 0.96, 15.34], [-7.29, 0.01, 16.8], [-8.91, 2.97, 16.78], [-4.06, 4.96, 16.73], [-8.89, 0.98, 16.74], [-0.12, 0.13, 18.25], [-6.42, 3.0, 17.99], [-6.46, 4.99, 18.29], [-6.38, 1.01, 18.16], [-3.36, 5.3, 31.2], [-2.27, 3.32, 31.48], [-2.28, 3.33, 29.28], [-3.36, 5.31, 29.08], [-3.36, 5.3, 26.92], [-2.28, 3.32, 26.92], [-2.36, 3.56, 24.83], [-3.5, 5.47, 24.64], [-3.34, 5.26, 22.38], [-2.25, 3.27, 22.65], [-2.44, 3.46, 20.49], [-3.4, 5.37, 20.1], [-4.17, 2.33, 31.2], [-3.08, 0.35, 31.48], [-3.09, 0.36, 29.28], [-4.17, 2.34, 29.08], [-4.17, 2.33, 26.92], [-3.09, 0.35, 26.92], [-3.08, 0.25, 24.65], [-4.09, 2.24, 24.75], [-4.23, 2.51, 22.55], [-3.17, 0.48, 22.36], [-2.84, 0.27, 19.85], [-4.21, 2.41, 20.37], [-7.96, 0.35, 31.2], [-5.25, 4.31, 31.48], [-5.26, 4.32, 29.28], [-7.97, 0.36, 29.08], [-7.96, 0.35, 26.92], [-5.26, 4.31, 26.92], [-5.25, 4.19, 24.59], [-7.86, 0.22, 24.78], [-8.03, 0.57, 22.65], [-5.37, 4.45, 22.31], [-5.38, 4.35, 20.12], [-8.01, 0.53, 20.51], [-7.15, 3.32, 31.2], [-6.06, 1.34, 31.48], [-6.07, 1.35, 29.28], [-7.15, 3.33, 29.08], [-7.15, 3.32, 26.92], [-6.07, 1.34, 26.92], [-6.13, 1.52, 24.74], [-7.31, 3.5, 24.78], [-7.18, 3.25, 22.61], [-6.03, 1.33, 22.42], [-6.09, 1.49, 20.19], [-7.38, 3.34, 20.46], [-1.19, 1.34, 31.2], [-8.23, 5.3, 31.48], [-8.24, 5.31, 29.28], [-1.19, 1.35, 29.08], [-1.19, 1.34, 26.92], [-8.24, 5.3, 26.92], [1.46, 5.52, 24.77], [-1.34, 1.54, 24.8], [-1.18, 1.28, 22.66], [-8.22, 5.3, 22.55], [-8.18, 5.32, 20.34], [-1.2, 1.42, 20.58], [-0.38, 4.31, 31.2], [-9.04, 2.33, 31.48], [-9.05, 2.34, 29.28], [-0.38, 4.32, 29.08], [-0.38, 4.31, 26.92], [-9.05, 2.33, 26.92], [-9.04, 2.2, 24.71], [-0.28, 4.22, 24.78], [-0.5, 4.46, 22.62], [0.59, 2.46, 22.52], [0.54, 2.33, 19.8], [-0.38, 4.36, 20.48]], "largest_force_eV_per_A": 0.066}, "run_times": ["structure search with the learned potential PET-MAD and D3 (144 atoms): 333 s on 16 vCPUs (AMD EPYC).", "r²SCAN+rVV10 relaxation of a slab in our DFT code, 3 runs (72 to 144 atoms): 84 to 700 s each on 16 vCPUs (AMD EPYC).", "r²SCAN+rVV10 single point of a slab in our DFT code, 3 runs (72 to 144 atoms): 47 to 304 s each on 16 vCPUs (AMD EPYC)."]}